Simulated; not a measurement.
{"formula": "SrMg2O3", "space_group": "Immm", "property": "dielectric response", "method": {"name": "r²SCAN perturbation theory, at 0 K", "program": "dft", "known_error": "In our tests against measurements, in r²SCAN, electronic permittivities of main-group and closed-shell compounds were typically 4% too high (65 crystals), and static ones under 20 were 4% off (85, mostly measured at room temperature)."}, "notes": ["The indices and the reflectance, at normal incidence, hold well below the gap and above the vibrations, and the polarisability is by Clausius and Mossotti's relation. A single permittivity is a mean over directions, and the single index and the reflectance follow from the mean electronic permittivity. The principal indices are listed lowest first, and the birefringence is their spread.", "Tensors have x along a and y in the plane of a and b, and a Born tensor is that of the atom at its site's listed position, with a row for each direction of the field. An element's sites are numbered in the structure's order.", "The listed frequencies are harmonic, at Γ and transverse, with each degenerate set given once. Stability away from Γ wasn't calculated.", "The remaining notes are on the crystal's structure and ground state.", "The gap in r²SCAN is typically 20 to 30% too narrow, by our tests."], "values": {"static_permittivity": 14.1, "electronic_permittivity": 3.27, "ionic_permittivity": 10.9, "refractive_index": 1.81, "principal_refractive_indices": [1.789, 1.811, 1.827], "birefringence": 0.038, "reflectance_below_the_gap": 0.083, "electronic_polarisability_Å3_per_formula_unit": 7.54, "static_permittivity_tensor": [[18.1, 0, 0], [0, 13.5, 0], [0, 0, 10.8]], "electronic_permittivity_tensor": [[3.34, 0, 0], [0, 3.2, 0], [0, 0, 3.28]], "born_charges_e": [{"site": "Sr", "mean": 2.52, "tensor": [[2.67, 0, 0], [0, 2.43, 0], [0, 0, 2.47]]}, {"site": "Mg", "mean": 1.85, "tensor": [[1.74, 0, 0], [0, 2.0, 0], [0, 0, 1.8]]}, {"site": "O1", "mean": -2.18, "tensor": [[-2.09, 0, 0], [0, -2.33, 0], [0, 0, -2.12]]}, {"site": "O2", "mean": -2.02, "tensor": [[-2.04, 0, 0], [0, -2.05, 0], [0, 0, -1.97]]}], "infrared_active_frequencies_cm-1": [113, 154, 159, 183, 319, 439, 444, 475, 564], "permittivity_that_each_adds": [2.53, 1.44, 1.72, 1.75, 1.03, 0.7, 0.94, 0.59, 0.18], "other_optical_frequencies_cm-1": [325, 376, 395, 427, 485, 557], "highest_polar_longitudinal_frequency_cm-1": 679}, "structure": {"cell": {"a": 3.354, "b": 4.139, "c": 10.55}, "sites": [["Sr", "2a", 0, 0, 0], ["Mg", "4i", 0, 0, 0.3104], ["O", "2c", 0.5, 0.5, 0], ["O", "4j", 0.5, 0, 0.2014]], "relaxed_in": "r²SCAN", "starting_structure": "a calculated one from the Open Quantum Materials Database"}, "ground_state": {"method": "r²SCAN", "program": "dft", "energy_above_hull_meV_per_atom": 70, "magnetic_order": "none"}, "notes_on_the_results": {"notes": ["Of the 10.9 that the ions add to the mean permittivity, 2.53 comes from the vibration at 113 cm⁻¹ (kinetic energy 52% Sr, 25% Mg and 24% O), 1.75 from that at 183 cm⁻¹ (50% Sr, 36% O and 13% Mg) and 1.72 from that at 159 cm⁻¹ (52% Sr, 29% O and 19% Mg). The polar vibrations' mean frequency, weighted by what each adds and taken over inverse squares, is 164 cm⁻¹.", "The lowest optical vibration's kinetic energy is 52% Sr, 25% Mg and 24% O, and the highest one's 90% O.", "The structure's symmetry forbids piezoelectricity.", "The remaining notes are on the crystal's structure and ground state.", "The crystal's relaxation began in space group Pmmn with 12 atoms in the primitive cell, and ended within 0.03 Å of the higher symmetry of space group Immm."]}, "run_times": {"this_property": ["r²SCAN DFPT Γ-point phonons, permittivity and Born charges with their ground state (6 atoms, 144 k-points, further k-points of its own for the field's response): 24 s on 4 vCPUs (AMD EPYC)."]}}